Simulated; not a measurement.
{"formula": "Sc6GeAs3P2", "space_group": "C2/m", "property": "optical response and colour of a metal", "method": {"name": "r²SCAN", "program": "dft", "known_error": "In our tests on 21 metals, its reflectance near 633 nm missed the measured one by 4 percentage points in the median, but by 19 to 28 in copper, TiN and AuAl₂, and in an earlier test by 38 in VN."}, "notes": ["The spectrum is that of independent particles, without local fields or spin–orbit coupling. The free electrons' damping isn't calculated, but taken as 0.1 eV. The transitions between bands are smeared by 0.1 eV, and their lifetimes, which would smooth peaks and dips, are left out.", "A reflectance is a flat surface's at normal incidence, and the colour is that of its mirror reflection in daylight. They and ε are means over polarisations. The film is free-standing and has that mean ε, and the sunlight is AM1.5G. The sphere is far smaller than the wavelength, and a value for a range is a mean over photon energy.", "The lowest plasmon is taken as the first energy at which ε₁ rises through zero with an ε₂ under 2, or under 5 if that zero is sharp. The strongest peak of energy loss can lie far higher. Over 8 eV ε₁ often grazes zero, so the plasmon can be many eV wide, and another zero could have counted. Its energy hasn't been tested against measurement."], "values": {"unscreened_plasma_energy_of_free_electrons_eV": 2.87, "least_unscreened_plasma_energy_over_polarisations_eV": 2.54, "polarisation_of_plasmon_and_onset": "in the direction in which the crystal conducts best", "lowest_plasmon_eV": 17.24, "interband_onset_eV": null, "reflectance_percent": {"450 nm": 39, "550 nm": 40, "633 nm": 39, "650 nm": 38}, "permittivity_at_633_nm": {"ε1": 6.9, "ε2": 11}, "interband_ε2": {"0.5 eV": 27, "0.75 eV": 22, "1 eV": 19, "1.25 eV": 14, "1.5 eV": 13, "2 eV": 12, "3 eV": 12, "5 eV": 8.6}, "colour_CIELAB": {"L*": 69, "a*": -1, "b*": 0, "C*": 1}, "sunlight_absorbed_by_an_opaque_piece_percent": 56, "daylight_through_a_10_nm_film_percent": 35, "width_of_hyperbolic_range_eV": 0.0, "absorption_of_a_small_sphere_in_water_um2_per_um3": {"400 to 700 nm": 14, "700 to 1350 nm": 7.6}, "mean_interband_ε2_from_800_to_2500_nm": 19}, "structure": {"cell": {"a": 16.736, "b": 3.816, "c": 7.717, "beta": 103.05}, "sites": [["Sc", "4i", 0.1684, 0, 0.0906], ["Sc", "4i", 0.1693, 0, 0.5794], ["Sc", "4i", 0.4974, 0, 0.7443], ["Ge", "2a", 0, 0, 0], ["As", "2c", 0, 0, 0.5], ["As", "4i", 0.3343, 0, 0.167], ["P", "4i", 0.3327, 0, 0.665]], "relaxed_in": "r²SCAN", "starting_structure": "a calculated one from the Alexandria database"}, "ground_state": {"method": "r²SCAN", "program": "dft", "energy_above_hull_meV_per_atom": 52, "magnetic_order": "none"}, "notes_on_the_results": {"notes": ["The free electrons' plasma energy is 2.87 eV (3.2 along b, 2.8 at 16° from a and 2.5 at 29° from c). The plasmon is given for light polarised in the direction in which the crystal conducts best. That polarisation's ε₁ first rises through zero at 1.01 eV, but with an ε₂ of 16 that is too damped to count as a plasmon. The lowest zero that is sharp, or has little loss, is the plasmon at 17.24 eV.", "Up to 8 eV, the mean ε₂ of the transitions between bands has local peaks of 27 at 0.6 eV and 7.2 at 7.1 eV. For light polarised in the direction in which the crystal conducts best, the ε₂ of the transitions between bands is already over 1 at 0.3 eV, the lowest energy that is looked at, so no onset is given. A clear window, in which it stays under 1 just above the plasmon, is looked for only where the plasmon lies under 5 eV.", "At 633 nm, depending on the polarisation, the reflectance runs from 38 to 40%, a contrast of 2 points.", "The absorption of a small sphere of it in water has no strong, clear peak between 0.5 and 5 eV, but rises to 59 μm² per μm³ by 5 eV. The sphere's plasmon needs ε₁ near −3.5 and a small ε₂.", "From 0.46 eV to 1.01 eV, ε₁ is negative for one polarisation and positive for another, and that is the widest of several such stretches. But to count as hyperbolic it has to be larger in size than ε₂ in both, and no such range is 0.05 eV wide. Within that stretch it comes nearest at 0.80 eV, where ε is −5.4 + 23i along b and 8.6 + 22i at 33° from c."]}, "run_times": {"this_property": ["r²SCAN single point with independent-particle optics (12 atoms, 288 k-points, 144-point k-mesh for the optics, 167 bands, k·p interpolation between the k-points): 64 s on 16 vCPUs (AMD EPYC)."]}}